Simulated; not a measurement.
{"material": "amorphous SiO₂/largely crystalline HfO₂ with an oxide layer of 75% Zr and 25% Na", "family": "dipole layers between amorphous silica and largely crystalline hafnia", "design": {"dopant": "Zr", "codopant": "Na", "share": 25}, "added_cations_1e14_per_cm2": {"Na": 1.81, "Zr": 5.44}, "method": "Learned potentials made this structure. NEP89 quenched the two films, and PET-MAD relaxed them, and then, with every mass set to 25 u, melted the middle of the stack at 5000 K, held it at 3200 K for 4.5 ps, cooled it to 1400 K in 9 ps and then to 100 K, and relaxed it. r²SCAN at 500 eV (PAW, Γ point, dipole correction) then relaxed it for up to 12 steps, towards 0.12 eV/Å. Atoms tagged 0 stayed where the potentials put them, and those tagged 2 moved as one body. The undoped stacks' and crystalline oxides' values were calculated beforehand in the DFT code, with the same PAW files. A threshold shift is the vacuum step of a blank, which is the same stack with a layer of HfO₂, less this stack's.", "check_against_measurements": "This method missed its check: for six elements, differences between mean shifts were 0.32 V off, where 0.25 was allowed and predicting no change gives 0.44. That supports a large change's direction, and not its size. The other quantities are unchecked. No measured shift was compared for Na. No measured shift was compared for Zr.", "limits": "There is no silicon channel, gate metal or fixed charge, and the layer was put at the interface by hand. The potentials have no explicit long-range electrostatics. PET-MAD's energies favour large dipoles more than r²SCAN's do, so it probably exaggerates differences between layers. The slab's free faces can set its gap. The melt's height is fixed by an assumed volume for each oxide, which the added thickness mostly repeats.", "note": "This is one small glass. Its step scatters from glass to glass by 0.6 to 1.2 V, depending on the layer, so only the mean of many is a prediction. A state's shares are as the DFT code divides it among the atoms, and another division would give other shares.", "zero_of_the_shifts": "The blank only adds HfO₂ to HfO₂, which should shift nothing, yet its vacuum step lies 0.26 ± 0.05 V from that of the stack with no layer, for an unknown cause. So the zero of these shifts is unsure by about that much, and those from the blank were mostly more negative than the measured ones.", "threshold_shift_of_all_cells_V": {"mean": -0.462, "standard_error": 0.076, "cells": 128, "mean_from_the_stack_with_no_layer": -0.198}, "r2SCAN": {"vacuum_step_hafnia_less_silica_eV": -1.344, "slab_gap_eV": 4.228, "highest_filled_state_shares": {"O": 0.94, "Si": 0.0, "Hf": 0.05, "Zr": 0.01, "Na": 0.0}, "lowest_empty_state_shares": {"O": 0.4, "Si": 0.0, "Hf": 0.58, "Zr": 0.02, "Na": 0.0}, "threshold_shift_V": -0.562, "largest_force_left_eV_per_angstrom": 0.117, "dopants": {"Na": {"effective_coordination_number": 4.51, "oxygen_bond_angstrom": 2.479, "share_of_its_oxygens_on_Si": 0.44, "share_of_its_oxygens_on_Hf": 0.67}, "Zr": {"effective_coordination_number": 5.17, "oxygen_bond_angstrom": 2.066, "share_of_its_oxygens_on_Si": 0.32, "share_of_its_oxygens_on_Hf": 0.55}}, "Si_O_Si_bridges": 43, "oxygens_on_one_Si": 10, "O_O_bonds": 0}, "structure_from_the_learned_potentials": {"cell_angstrom": [10.5, 10.5, 29.0], "elements": "O O O O O Si O Si O O O O Si O Si O Si O Si O O O O Si O Si Si Si O Si O O O Si O Si Si O Si Si O O Si O O Si O Si O O O O O O O Si Si O O O O Si O O O O O O Si O O Si O Hf O O O O Hf Hf O O Hf O O Hf O O Hf O Hf O O O O O Hf O Hf O O O O O O O Hf O O O Hf Hf Hf O O Hf O Hf Hf O O O Hf Hf Hf O O O O O O Hf Hf Hf O O Hf O O O O O O Hf O O O Zr Zr O O O O Zr Zr Na O O O Na Zr O O Zr O", "tags": "000101110101011001100000000101101110000000101101110011000101111110111101122221211211221121212222121122221221211221121212221111222112111211111212111111111111111111111", "positions_angstrom": [[1.98, 3.914, 7.954], [7.871, 2.614, 8.072], [5.545, 5.747, 6.576], [4.808, 8.053, 10.325], [4.013, 0.08, 5.995], [1.148, 9.272, 10.5], [3.637, 4.683, 11.056], [0.919, 6.296, 11.082], [9.98, 6.447, 5.194], [7.576, 2.855, 12.378], [4.756, 4.007, 8.343], [3.218, 8.788, 15.121], [0.583, 4.335, 8.683], [7.053, 9.323, 10.165], [4.452, 9.188, 11.477], [0.914, 9.46, 8.933], [7.845, 2.907, 6.457], [9.879, 1.859, 13.024], [3.198, 0.821, 9.815], [8.814, 4.104, 5.935], [8.344, 1.584, 5.621], [6.611, 7.559, 8.253], [1.002, 4.284, 5.54], [5.262, 9.753, 6.612], [1.362, 9.98, 6.419], [8.335, 0.04, 6.143], [10.143, 5.045, 6.034], [8.598, 1.591, 12.1], [5.351, 8.254, 5.988], [7.228, 4.031, 11.317], [7.945, 0.142, 12.42], [2.798, 0.661, 8.247], [9.848, 6.483, 11.427], [7.222, 9.34, 11.805], [0.25, 9.348, 11.845], [9.176, 7.733, 5.832], [5.084, 4.227, 6.774], [10.095, 8.07, 7.129], [2.203, 3.553, 6.366], [0.196, 9.522, 7.484], [6.27, 3.27, 6.206], [4.989, 9.603, 8.199], [3.389, 9.415, 16.633], [9.394, 0.018, 7.399], [8.797, 1.533, 10.467], [4.399, 3.722, 9.948], [2.123, 1.965, 6.061], [3.196, 5.038, 12.612], [7.97, 8.017, 12.343], [5.85, 3.595, 10.639], [6.756, 10.362, 6.483], [8.835, 9.25, 5.214], [4.254, 6.125, 13.256], [5.734, 9.304, 12.464], [10.26, 2.956, 8.856], [2.582, 0.539, 6.648], [6.294, 7.138, 6.705], [4.434, 0.055, 10.562], [7.734, 7.048, 6.024], [3.049, 3.967, 13.837], [8.359, 4.082, 10.165], [8.542, 6.518, 12.357], [7.28, 5.516, 11.974], [1.566, 7.666, 10.502], [1.982, 0.193, 10.702], [10.331, 5.324, 7.637], [3.517, 2.378, 10.023], [0.962, 5.094, 10.023], [8.783, 2.726, 9.383], [1.87, 9.953, 16.941], [3.7, 4.014, 5.957], [5.873, 8.648, 9.229], [1.666, 2.052, 16.048], [1.791, 7.406, 22.278], [5.289, 0.723, 23.806], [0.041, 1.036, 21.98], [5.288, 3.53, 23.744], [10.044, 2.736, 17.935], [8.792, 2.156, 22.273], [5.104, 1.001, 18.535], [3.153, 8.954, 12.367], [1.789, 0.723, 23.801], [3.362, 3.889, 19.552], [3.174, 0.189, 18.99], [5.292, 8.783, 23.752], [5.292, 7.407, 22.283], [8.799, 4.916, 19.294], [1.797, 8.133, 20.15], [3.542, 10.072, 23.378], [5.611, 7.221, 15.796], [0.043, 10.074, 23.376], [1.744, 2.422, 20.05], [3.54, 1.038, 21.986], [8.791, 5.971, 23.803], [5.286, 5.97, 23.806], [7.045, 8.815, 21.801], [1.836, 1.515, 18.037], [0.041, 6.29, 21.984], [8.789, 1.107, 18.574], [0.571, 8.037, 14.574], [1.789, 5.97, 23.799], [3.54, 6.29, 21.983], [1.787, 3.53, 23.739], [7.04, 6.291, 21.991], [5.294, 10.123, 20.023], [3.534, 3.56, 21.789], [0.038, 4.819, 23.368], [8.706, 10.159, 20.006], [0.04, 8.81, 21.798], [1.812, 5.079, 20.103], [0.263, 3.955, 19.619], [3.537, 4.82, 23.37], [5.29, 2.156, 22.277], [8.7, 2.428, 20.19], [1.732, 5.819, 12.418], [7.042, 10.073, 23.382], [5.378, 2.434, 20.125], [1.79, 2.155, 22.27], [6.99, 9.079, 19.712], [1.794, 8.781, 23.747], [8.789, 3.532, 23.742], [0.036, 3.561, 21.785], [10.449, 9.298, 16.227], [5.437, 6.441, 17.713], [0.006, 9.108, 19.78], [7.188, 5.437, 17.26], [7.039, 3.564, 21.791], [7.041, 1.041, 21.992], [8.792, 8.782, 23.755], [9.361, 0.431, 16.542], [5.215, 4.909, 19.207], [7.039, 4.821, 23.375], [6.967, 3.809, 19.73], [3.634, 8.839, 19.711], [4.107, 5.296, 16.554], [8.796, 0.724, 23.803], [8.788, 6.861, 18.066], [3.772, 2.477, 18.032], [5.255, 7.576, 20.035], [10.418, 8.196, 18.031], [8.467, 2.882, 15.388], [3.549, 8.814, 21.796], [1.926, 6.047, 15.529], [8.792, 7.409, 22.284], [6.993, 0.108, 18.221], [8.836, 7.643, 20.05], [9.903, 5.479, 17.028], [10.402, 6.158, 15.176], [10.273, 2.031, 14.988], [4.605, 10.472, 16.754], [8.916, 5.996, 13.832], [3.802, 8.141, 17.688], [0.403, 4.043, 15.068], [1.472, 9.338, 13.428], [8.562, 3.889, 17.013], [6.741, 9.255, 16.146], [9.058, 7.742, 16.098], [7.0, 7.856, 18.091], [7.227, 2.688, 18.081], [6.674, 5.55, 14.452], [2.344, 4.018, 15.87], [0.598, 0.103, 14.618], [1.81, 3.87, 17.983], [3.82, 6.816, 15.072], [0.3, 0.386, 18.882]]}, "structure_after_r2SCAN": {"cell_angstrom": [10.5, 10.5, 29.0], "elements": "O O O O O Si O Si O O O O Si O Si O Si O Si O O O O Si O Si Si Si O Si O O O Si O Si Si O Si Si O O Si O O Si O Si O O O O O O O Si Si O O O O Si O O O O O O Si O O Si O Hf O O O O Hf Hf O O Hf O O Hf O O Hf O Hf O O O O O Hf O Hf O O O O O O O Hf O O O Hf Hf Hf O O Hf O Hf Hf O O O Hf Hf Hf O O O O O O Hf Hf Hf O O Hf O O O O O O Hf O O O Zr Zr O O O O Zr Zr Na O O O Na Zr O O Zr O", "tags": "000101110101011001100000000101101110000000101101110011000101111110111101122221211211221121212222121122221221211221121212221111222112111211111212111111111111111111111", "positions_angstrom": [[1.98, 3.914, 7.954], [7.871, 2.614, 8.072], [5.545, 5.747, 6.576], [4.82, 8.041, 10.302], [4.013, 0.08, 5.995], [1.147, 9.264, 10.486], [3.573, 4.737, 10.982], [0.896, 6.322, 11.041], [9.98, 6.447, 5.194], [7.507, 2.948, 12.337], [4.756, 4.007, 8.343], [3.122, 9.08, 14.938], [0.583, 4.335, 8.683], [7.034, 9.37, 10.15], [4.429, 9.164, 11.447], [0.914, 9.46, 8.933], [7.845, 2.907, 6.457], [9.837, 2.009, 12.902], [3.179, 0.832, 9.817], [8.814, 4.104, 5.935], [8.344, 1.584, 5.621], [6.611, 7.559, 8.253], [1.002, 4.284, 5.54], [5.262, 9.753, 6.612], [1.362, 9.98, 6.419], [8.335, 0.04, 6.143], [10.143, 5.045, 6.034], [8.516, 1.684, 12.064], [5.351, 8.254, 5.988], [7.197, 4.124, 11.268], [7.858, 0.241, 12.422], [2.798, 0.661, 8.247], [9.822, 6.532, 11.347], [7.196, 9.411, 11.788], [0.209, 9.357, 11.791], [9.176, 7.733, 5.832], [5.084, 4.227, 6.774], [10.095, 8.07, 7.129], [2.203, 3.553, 6.366], [0.196, 9.522, 7.484], [6.27, 3.27, 6.206], [4.989, 9.603, 8.199], [3.258, 9.7, 16.452], [9.394, 0.018, 7.399], [8.713, 1.57, 10.442], [4.365, 3.75, 9.931], [2.123, 1.965, 6.061], [3.176, 5.115, 12.535], [7.99, 8.115, 12.315], [5.81, 3.691, 10.629], [6.756, 10.362, 6.483], [8.835, 9.25, 5.214], [4.248, 6.213, 13.137], [5.705, 9.307, 12.444], [10.26, 2.956, 8.856], [2.582, 0.539, 6.648], [6.294, 7.138, 6.705], [4.4, 0.045, 10.558], [7.734, 7.048, 6.024], [3.044, 4.045, 13.75], [8.341, 4.134, 10.124], [8.524, 6.602, 12.278], [7.251, 5.632, 11.872], [1.558, 7.663, 10.438], [1.957, 0.211, 10.71], [10.331, 5.324, 7.637], [3.516, 2.385, 10.037], [0.943, 5.077, 10.032], [8.772, 2.765, 9.374], [1.736, 10.174, 16.799], [3.7, 4.014, 5.957], [5.878, 8.656, 9.218], [1.59, 2.278, 15.908], [1.649, 7.749, 22.049], [5.147, 1.066, 23.577], [-0.101, 1.379, 21.751], [5.146, 3.873, 23.515], [9.908, 3.044, 17.728], [8.65, 2.498, 22.044], [4.987, 1.344, 18.311], [3.112, 8.887, 12.298], [1.647, 1.066, 23.572], [3.235, 4.224, 19.342], [3.054, 0.543, 18.812], [5.151, 9.126, 23.523], [5.15, 7.75, 22.054], [8.649, 5.24, 19.097], [1.664, 8.467, 19.926], [3.4, 10.414, 23.148], [5.487, 7.534, 15.593], [-0.099, 10.416, 23.147], [1.614, 2.762, 19.846], [3.399, 1.38, 21.757], [8.65, 6.313, 23.574], [5.144, 6.312, 23.577], [6.903, 9.158, 21.572], [1.706, 1.805, 17.884], [-0.101, 6.632, 21.755], [8.654, 1.415, 18.354], [0.544, 8.267, 14.47], [1.648, 6.312, 23.57], [3.399, 6.633, 21.754], [1.645, 3.873, 23.51], [6.898, 6.634, 21.762], [5.165, 10.454, 19.791], [3.392, 3.902, 21.56], [-0.104, 5.162, 23.139], [8.567, 10.476, 19.781], [-0.101, 9.153, 21.569], [1.691, 5.432, 19.874], [0.144, 4.311, 19.375], [3.395, 5.163, 23.141], [5.148, 2.498, 22.048], [8.528, 2.742, 19.962], [1.7, 5.879, 12.386], [6.9, 10.416, 23.153], [5.232, 2.765, 19.901], [1.648, 2.498, 22.041], [6.854, 9.405, 19.482], [1.652, 9.124, 23.518], [8.648, 3.874, 23.513], [-0.106, 3.904, 21.556], [10.323, 9.55, 16.04], [5.32, 6.755, 17.522], [-0.139, 9.404, 19.556], [7.068, 5.742, 17.035], [6.897, 3.907, 21.562], [6.899, 1.383, 21.763], [8.651, 9.125, 23.526], [9.251, 0.706, 16.35], [5.097, 5.24, 19.01], [6.897, 5.163, 23.146], [6.847, 4.13, 19.507], [3.502, 9.176, 19.496], [4.037, 5.584, 16.374], [8.654, 1.067, 23.574], [8.65, 7.154, 17.848], [3.65, 2.83, 17.784], [5.121, 7.915, 19.822], [10.293, 8.465, 17.828], [8.39, 3.127, 15.195], [3.408, 9.156, 21.567], [1.896, 6.255, 15.356], [8.65, 7.752, 22.054], [6.857, 0.429, 17.989], [8.696, 7.966, 19.829], [9.812, 5.744, 16.883], [10.382, 6.369, 15.042], [10.207, 2.269, 14.858], [4.448, 10.784, 16.562], [8.868, 6.085, 13.76], [3.695, 8.438, 17.496], [0.371, 4.272, 14.933], [1.47, 9.562, 13.339], [8.428, 4.178, 16.781], [6.604, 9.594, 15.906], [8.946, 7.994, 15.888], [6.873, 8.171, 17.868], [7.087, 3.002, 17.85], [6.564, 5.879, 14.302], [2.336, 4.225, 15.742], [0.541, 0.335, 14.484], [1.673, 4.173, 17.798], [3.729, 7.083, 14.856], [0.164, 0.692, 18.693]]}, "run_times": ["melt and quench of 2 cells with the learned potential PET-MAD, 64 runs (165 atoms): 2,110 to 6,546 s each on 4 vCPUs (AMD EPYC, Intel Xeon).", "r²SCAN relaxation, 128 runs (165 atoms): 109 to 1,124 s each on 16 vCPUs (AMD EPYC, Intel Xeon).", "HSE06 single point, 4 runs (165 atoms): 453 to 757 s each on 16 vCPUs (AMD EPYC)."]}